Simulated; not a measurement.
{"formula": "Zn2AsCl", "space_group": "I-42d", "property": "Bader charges", "method": {"name": "r²SCAN, with Bader's analysis of the density", "program": "our DFT code", "known_error": "In our tests on over 100 crystals, our DFT code's and VASP's mean charges of an element differed by 0.01 e in the median, and by about 0.3 e at most, in perchlorates, where our DFT code's match a calculation with all the electrons."}, "notes": ["A Bader charge is not an oxidation state: in a salt it's usually smaller, and in an alloy it also counts how the atoms share the space.", "Our own script averages the atoms' charges, and gives any maximum of the density on a bond between two like atoms of a non-metal or metalloid to those atoms.", "The remaining notes are on the crystal's structure and ground state.", "The gap in r²SCAN is typically 20 to 30% too narrow, by our tests."], "structure": {"cell": {"a": 5.624, "c": 11.784}, "sites": [["Zn", "8d", 0.2109, 0.25, 0.125], ["As", "4a", 0, 0, 0], ["Cl", "4b", 0, 0, 0.5]], "relaxed_in": "r²SCAN", "starting_structure": "a calculated one from the Alexandria database"}, "values": {"mean_charges_e": {"Zn": 0.73, "As": -0.78, "Cl": -0.68}, "mean_basin_volumes_Å3": {"Zn": 16.6, "As": 30.8, "Cl": 29.1}}, "ground_state": {"method": "r²SCAN", "program": "our DFT code", "energy_above_hull_meV_per_atom": 36, "magnetic_order": "none"}, "run_times": {"this_property": ["Our DFT code, r²SCAN single point with Bader charges (8 atoms, 200 k-points): 18 s on 4 vCPUs (Intel Xeon)."]}}